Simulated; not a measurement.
{"formula": "Ge5Si11", "space_group": "Cm", "property": "point defect", "of": {"defect": "Ge vacancy", "site": ["Ge", "2a", 0.8702, 0, 0.0582]}, "method": {"name": "HSE06 supercell at one k-point, with the atoms held where r²SCAN left them after a search in PBEsol, and corrected for its size, with a higher spin's energy counted from its closed shell's by a second code", "program": "VASP 6.6.1, with our DFT code for the band gap and the permittivities, our DFT code for the energy of a higher spin against its closed shell, and pydefect 0.10.1 for the correction", "known_error": "This sort of defect wasn't checked systematically, but donors' levels deeper than 0.1 eV were 0.3 eV from measured ones on average, and anion vacancies' 0.5 eV. None of those checks against measurement had a state whose energy was counted from its closed shell's by a second code, as one is here."}, "caution": "Some of these results are doubtful; see the notes after them.", "values": {"host_band_gap_eV": 1.05, "stable_charges": null, "transition_levels": [{"charges": "+1/0", "above_valence_band_eV": null, "below_conduction_band_eV": null}, {"charges": "0/-1", "above_valence_band_eV": 0.58, "below_conduction_band_eV": 0.47}, {"charges": "-1/-2", "above_valence_band_eV": 0.91, "below_conduction_band_eV": 0.14}]}, "structure": {"cell": {"a": 27.809, "b": 3.895, "c": 13.492, "beta": 113.83}, "sites": [["Ge", "2a", 0, 0, 0], ["Ge", "2a", 0.028, 0, 0.3565], ["Ge", "2a", 0.1241, 0, 0.4375], ["Ge", "2a", 0.4036, 0, 0.1725], ["Ge", "2a", 0.528, 0, 0.6073], ["Ge", "2a", 0.6534, 0, 0.0443], ["Ge", "2a", 0.7478, 0, 0.6263], ["Ge", "2a", 0.7795, 0, 0.4808], ["Ge", "2a", 0.8702, 0, 0.0582], ["Ge", "2a", 0.9038, 0, 0.9169], ["Si", "2a", 0.0295, 0, 0.8557], ["Si", "2a", 0.1222, 0, 0.9321], ["Si", "2a", 0.1537, 0, 0.7935], ["Si", "2a", 0.1549, 0, 0.2944], ["Si", "2a", 0.2475, 0, 0.3697], ["Si", "2a", 0.2467, 0, 0.8731], ["Si", "2a", 0.279, 0, 0.2312], ["Si", "2a", 0.2797, 0, 0.7366], ["Si", "2a", 0.372, 0, 0.3137], ["Si", "2a", 0.3721, 0, 0.8071], ["Si", "2a", 0.4039, 0, 0.6694], ["Si", "2a", 0.497, 0, 0.7498], ["Si", "2a", 0.4976, 0, 0.2463], ["Si", "2a", 0.5304, 0, 0.1109], ["Si", "2a", 0.623, 0, 0.1881], ["Si", "2a", 0.6228, 0, 0.6863], ["Si", "2a", 0.6539, 0, 0.5482], ["Si", "2a", 0.7482, 0, 0.1236], ["Si", "2a", 0.7762, 0, 0.9805], ["Si", "2a", 0.8741, 0, 0.5619], ["Si", "2a", 0.9033, 0, 0.4206], ["Si", "2a", 0.9959, 0, 0.4966]], "relaxed_in": "r²SCAN", "starting_structure": "a calculated one from the Open Quantum Materials Database"}, "ground_state": {"method": "r²SCAN", "program": "our DFT code", "energy_above_hull_meV_per_atom": 7, "magnetic_order": "none"}, "notes_on_the_results": {"notes": ["Charges from +2 to −4 were calculated, in a supercell of 96 atoms whose images lie 11.7 Å apart. There, at one mean-value k-point, away from Γ, VASP relaxed 26 defect structures with PBEsol, and then, with r²SCAN, the best at each charge that the defect held. A relaxation stops, often at its first step in the second functional, once it is predicted to gain under 4 meV more in the first or 8 meV in the second, and that gain is counted. One that runs out of steps may have up to 50 meV left. The size correction (after Kumagai and Oba) uses a static permittivity of 12.6 to 12.7 by axis. Of three sites it is on the one that is lowest at a charge of 0, by 0.39 and 0.74 eV in PBEsol. Its other charges were started only there, and on another site its levels may differ. Of the ten sites that Ge has, only three were calculated.", "VASP then ran HSE06 on five of the defect's structures and on the perfect cell, with the atoms held. Those are the states that were stable in r²SCAN or might become so, and the hybrid hasn't tested any other charge. The valence-band top is the perfect cell's highest level, moved by r²SCAN's step from its k-point to the true top, and the gap of 1.0 eV is HSE06's by our DFT code.", "A carrier is widely spread in the hybrid. In so small a cell its exchange with itself and the size correction then make its level too deep, so that isn't settled.", "As the Fermi level rises through the gap, the defect's charge seems to go from +1 to 0, then −1, then −2. (+1/0) isn't settled, and came out 0.14 eV above the valence-band top and 0.91 eV below the conduction-band bottom. (0/−1) lies 0.58 eV above the valence-band top and 0.47 eV below the conduction-band bottom. (−1/−2) lies 0.91 eV above the valence-band top and 0.14 eV below the conduction-band bottom.", "Counting from the valence-band top, the study from r²SCAN's energies, in the same gap, has (0/−1) at 0.57 eV; (−1/−2) at 0.93 eV.", "At a charge of 0, with two unpaired electrons and 58% of the atoms' spin on one Si and two Ge, its nearest Si (at first 2.39 Å away) moves about 0.05 Å inwards, and its 3 nearest Ge (at first 2.43 Å away) move about 0.25 Å inwards. At a charge of −1, with one unpaired electron and 45% of the atoms' spin on one Si, its nearest Si (at first 2.39 Å away) moves about 0.15 Å inwards, and its 3 nearest Ge (at first 2.43 Å away) move about 0.35 Å inwards. At a charge of +1, with one unpaired electron and 50% of the atoms' spin on one Ge and one Si, its nearest Si (at first 2.39 Å away) moves about 0.15 Å inwards, and its 3 nearest Ge (at first 2.43 Å away) move about 0.15 Å inwards. At a charge of −2, with two unpaired electrons and 34% of the atoms' spin on one Si and one Ge, its nearest Si (at first 2.39 Å away) moves about 0.15 Å inwards, and its 3 nearest Ge (at first 2.43 Å away) move about 0.4 Å inwards.", "Where a closed shell's last filled and first empty orbitals lay close in energy and were at least partly localised, our DFT code relaxed it in r²SCAN both without spin and as a triplet. For the charge of −2, where they lay 0.35 eV apart, the triplet was then relaxed in VASP too, and there it lies 0.12 eV higher than the closed shell once the spread carriers have moved with the band edges (0.01 eV higher before). So the spin at −2 is unsure in r²SCAN. Our DFT code then ran HSE06 on both spins, each held at its own structure in r²SCAN. The higher spin's energy is VASP's for the closed shell plus our DFT code's difference, and its atoms' spins are our DFT code's, by Hirshfeld's partition. In HSE06 the triplet at −2 is 0.01 eV lower than the closed shell, and takes its place. That is too near for HSE06 to settle the spin. At the closed shell's structure instead, the triplet lies 0.17 eV higher than the closed shell. No state with opposed spins and no net moment was sought.", "At a charge of +1 a carrier has a wide orbital, which in so small a cell gains up to 0.07 eV too much by exchange with itself, so it may be bound that much less.", "That near the conduction-band bottom, and at so high a charge, (−1/−2) may not lie in the gap at all, given the error of the correction for the cell's size.", "Each charge's spin was chosen at a k-point that splits degenerate levels, and in PBEsol unless another came close there or a triplet was run as above, so a higher one may be the true one.", "In r²SCAN another spin lay about as low at a charge of 0 and −1. The hybrid wasn't run with that spin, so such a charge may be more stable than it seems here.", "The remaining notes are on the crystal's structure and ground state.", "At its size, the gap in r²SCAN is typically 20 to 40% too narrow, by our tests, and can be under half the real one."]}, "run_times": {"this_property": ["Our DFT code, r²SCAN single point (32 atoms, 20 k-points): 22 s on 4 vCPUs (AMD EPYC).", "Our DFT code, HSE06 single point with band energies (32 atoms, 20 k-points, bands at 3 k-points): 5.2 min on 32 vCPUs (AMD EPYC).", "Our DFT code, r²SCAN single point with band energies (32 atoms, 48 k-points, bands at 4 k-points): 17 s on 16 vCPUs (AMD EPYC).", "Our DFT code, r²SCAN DFPT Γ-point phonons, permittivity and Born charges with their ground state (32 atoms, 80 k-points, further k-points of its own for the field's response): 23 min on 16 vCPUs (AMD EPYC).", "pydefect, finite-size charge corrections, 36 runs: 2 to 4 s each on 4 vCPUs, summing to 1.9 min.", "Our DFT code, r²SCAN relaxation of a supercell's atoms, to compare its spins, 2 runs (95 atoms, 1 k-point): 4.5 min (3 steps) and 15 min (spin-polarised, 6 steps) on 4 vCPUs (Intel Xeon).", "Our DFT code, HSE06 single point of a supercell, to compare its spins, 3 runs (95 atoms, 1 k-point): from 3.2 min to 6.3 min (spin-polarised) on 4 vCPUs (Intel Xeon), summing to 14 min.", "Its runs, timed or not, include those on the perfect crystal, and the semilocal search for the defect's structures."]}}